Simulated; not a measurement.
{"formula": "TaCuAu2", "space_group": "P4mm", "property": "plasma frequency and Fermi velocity", "method": {"name": "r²SCAN", "program": "The DFT code and BoltzTraP2 26.3.1", "known_error": "In our tests on 28 metals, its plasma frequencies missed the measured ones by 13% in the median and were mostly too high, most of all in the magnets Fe and FeSn, at 1.7 and 2.6 times the measured."}, "notes": ["BoltzTraP2 interpolated the bands from 288 irreducible k-points. The sums over the Fermi surface are at 300 K, without spin–orbit coupling. The plasma frequency is Drude's, unscreened. All electrons are taken to have one mean free path λ, which isn't calculated. Correlations that make electrons heavier are left out."], "structure": {"cell": {"a": 2.88, "c": 7.745}, "sites": [["Ta", "1a", 0, 0, 0], ["Cu", "1b", 0.5, 0.5, 0.2325], ["Au", "1a", 0, 0, 0.456], ["Au", "1b", 0.5, 0.5, 0.7365]], "relaxed_in": "r²SCAN", "starting_structure": "a calculated one from the Alexandria database"}, "values": {"plasma_frequency_eV": 5.86, "rms_fermi_velocity_1e5_m_per_s": 5.79, "resistivity_times_mean_free_path_1e-16_ohm_m2": 9.28, "lowest_plasma_frequency_eV": 4.25, "highest_plasma_frequency_eV": 6.52, "resistivity_times_mean_free_path_along_best_axis_1e-16_ohm_m2": 7.74, "resistivity_times_mean_free_path_along_worst_axis_1e-16_ohm_m2": 15.4}, "ground_state": {"method": "r²SCAN", "program": "dft", "energy_above_hull_meV_per_atom": 88, "magnetic_order": "none"}, "notes_on_the_results": {"notes": ["The plasma frequency is 6.52 eV in the ab plane and 4.25 along c, with a root mean square of 5.86. On their own k-mesh, these sums have 0.63 states per eV and atom at the Fermi level.", "The resistivity times λ is 7.74 × 10⁻¹⁶ Ω m² in the ab plane and 15.4 along c, with a harmonic mean of 9.28."]}, "run_times": {"this_property": ["r²SCAN single point with band energies, 3 runs (4 atoms, 726 k-points): from 14 s (bands at 288 k-points) to 22 s (bands at 126 k-points) on 4 vCPUs (Intel Xeon), summing to 55 s.", "BoltzTraP2, band interpolation and Boltzmann transport, 2 runs (4 atoms, 5 bands): 8 s (288 irreducible k-points) and 10 s (126 irreducible k-points) on 4 vCPUs (AMD EPYC).", "Together these used 4.9 vCPU-minutes."]}}